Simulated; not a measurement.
{"formula": "V5O6(BO3)", "space_group": "Cmc2_1", "property": "relaxed structure and formation energy", "method": {"name": "r²SCAN+U (U = 1 eV on V)", "program": "dft", "known_error": "On oxides and halides with a U in our tests, it missed measured formation enthalpies by 0.03 eV per atom and volumes by 1% on average. Its competing phases and elements may have used any of our builds. Put on one zero, their energies agreed within 0.13 meV per atom in nine of ten, but about one magnetic run in fifty ended in another state."}, "notes": ["A learned potential took the relaxation's first steps, and DFT finished it. No distortion of lower symmetry was looked for, except any that an order of spins or orbitals brings, so the crystal may be unstable against one.", "The hull is built from a list of measured and predicted phases of these elements, in the same method. Most of those were relaxed by a learned potential and then loosely by DFT, which in a few left the potential's cell as it was.", "The energies of the metals with a U, and of O₂, F₂ and Cl₂, each have a shift that is fitted to measured formation enthalpies.", "A label such as V1 counts that element's sites, in the structure's order.", "The formation energy is relative to V's fitted energy, α-rhombohedral B and O₂'s fitted energy.", "Its gap is called direct or indirect in the zone of the magnetic cell, which is twice as large as the crystal's primitive cell and folds its bands.", "In our tests on oxides, the gap in r²SCAN with a U missed measured ones by 0.5 eV on average, and was about as often too wide as too narrow.", "r²SCAN+U can choose the wrong magnetic order, or give one to a crystal that really has none."], "caution": "Some of these results are doubtful; see the notes after them.", "structure": {"cell": {"a": 6.021, "b": 15.772, "c": 8.188}, "sites": [["V", "4a", 0, 0.0563, 0], ["V", "4a", 0, 0.1979, 0.3678], ["V", "4a", 0, 0.2431, 0.0237], ["V", "8b", 0.2471, 0.3868, 0.2007], ["B", "4a", 0, 0.4878, 0.4674], ["O", "4a", 0, 0.0476, 0.6203], ["O", "4a", 0, 0.1424, 0.158], ["O", "4a", 0, 0.1658, 0.8382], ["O", "4a", 0, 0.3068, 0.261], ["O", "4a", 0, 0.4552, 0.0895], ["O", "8b", 0.1988, 0.4561, 0.4053], ["O", "8b", 0.2403, 0.1909, 0.5057]], "relaxed_in": "r²SCAN+U (U = 1 eV on V)", "before_relaxation": {"source": "a calculated one from the Materials Project", "space_group": "Cmc2_1", "cell": {"a": 6.156, "b": 15.997, "c": 8.358}, "sites": [["V", "4a", 0, 0.0581, 0], ["V", "4a", 0, 0.1992, 0.3641], ["V", "4a", 0, 0.2461, 0.015], ["V", "8b", 0.2481, 0.388, 0.1982], ["B", "4a", 0, 0.4845, 0.4706], ["O", "4a", 0, 0.0448, 0.6255], ["O", "4a", 0, 0.1469, 0.154], ["O", "4a", 0, 0.164, 0.8352], ["O", "4a", 0, 0.3077, 0.2516], ["O", "4a", 0, 0.4584, 0.0912], ["O", "8b", 0.1961, 0.4529, 0.4089], ["O", "8b", 0.2408, 0.1877, 0.5002]]}}, "values": {"formation_energy_eV_per_atom": -2.476, "energy_above_hull_meV_per_atom": 83, "band_gap_eV": 1.12, "gap_is_direct": false, "least_direct_gap_eV": 1.15, "density_g_per_cm3": 3.5, "volume_Å3_per_atom": 12.96, "magnetic_order": "antiferromagnetic", "kind_of_order_is_decided_in_this_method": true, "net_moment_μB_per_formula_unit": 0.0, "dimensions_of_bonding": 3, "is_polar": true, "nearest_neighbours_Å": {"B–O": 1.35, "V–O": 1.84}, "neighbours": {"V1": "5 O at 1.88 to 2.18 Å", "V2": "4 O (2 at 1.84 and 2 at 1.93 Å) [VO₄, with angles of 90, 104, 109 and 121°]", "V3": "5 O (4 at 1.88 to 1.95 and 1 at 2.19 Å) [distorted VO₅ trigonal bipyramid]", "V4": "6 O at 1.95 to 2.07 Å [VO₆ octahedron, angles 80 to 99°]", "B": "3 O (1 at 1.35 and 2 at 1.39 Å)", "O1": "3 V (1 at 1.91 and 2 at 1.95 Å)", "O2 and O7": "3 V at 1.84 to 2.01 Å", "O3": "4 V (1 at 1.95, 2 at 2.07 and 1 at 2.18 Å)", "O4": "4 V (1 at 1.93, 2 at 2.01 and 1 at 2.19 Å)", "O5 and O6": "1 B at 1.35 to 1.39 Å and 2 V at 1.98 to 2.05 Å"}, "shortest_distances_of_other_pairs_Å": {"V–V": 2.91}, "lowest_mixture_of_other_formulas": [{"formula": "V3BO6", "space_group": "P2_12_12_1", "share_of_atoms": 0.667, "formation_energy_eV_per_atom": -2.581, "structure_is_from": "the Materials Project"}, {"formula": "V2O3", "space_group": "C2/c", "share_of_atoms": 0.333, "formation_energy_eV_per_atom": -2.517, "structure_is_from": "the Materials Project"}], "energy_above_that_mixture_meV_per_atom": 83}, "notes_on_the_results": {"notes": ["Through its 4 to 6 O, each V shares edges with 1 to 4 V, and corners with 3 to 7 V (V–O–V 124 to 161°) and 0 to 2 B. Through its 3 O, B shares corners with 6 V.", "No other structure of this formula was found to lie lower.", "In its magnetic order, a distortion shifts atoms by up to 0.01 Å, which is averaged out in the structure that is given.", "Occupations of the d shells' natural orbitals, out of 1 for each spin, with U = 1 eV on V: V1, majority 0.98, 0.96, 0.25, 0.22, 0.16 and minority 0.21, 0.17, 0.13, 0.09, 0.07; V2, majority 0.97, 0.95, 0.26, 0.21, 0.20 and minority 0.20, 0.18, 0.17, 0.09, 0.08; V3, majority 0.97, 0.95, 0.23, 0.22 × 2 and minority 0.21, 0.18, 0.17, 0.09, 0.08; V4, majority 0.98, 0.97, 0.28, 0.22, 0.16 and minority 0.22, 0.20, 0.10, 0.07 × 2.", "The electrons with a U may settle in several states, and this is the lowest that a search found in this cell."]}, "run_times": {"relaxation_and_ground_state": ["The learned potential PET-OMat, first guess at the structure, which DFT may not use (30 atoms): 15 s on 4 vCPUs (AMD EPYC).", "r²SCAN+U single point, 62 runs: from 23 s (30 atoms, 45 k-points, light settings) to 5.1 min (60 atoms, 24 k-points, spin-polarised, light settings) on 4 vCPUs, summing to 96 min.", "r²SCAN+U single point, 15 runs (30 atoms, spin-polarised): from 4 s (45 k-points, light settings) to 5 s (192 k-points) on one H100 GPU, summing to 60 s.", "r²SCAN+U single point, 18 runs (spin-polarised): from 9 s (30 atoms, 45 k-points, light settings) to 2.0 min (30 atoms, 144 k-points) on 16 vCPUs, summing to 14 min.", "r²SCAN+U search for the lowest filling of the orbitals, 2 runs (spin-polarised, light settings): 2.5 min (60 atoms, 4 k-points) and 7.3 min (30 atoms, 6 k-points) on 4 vCPUs (Intel Xeon 6975P-C).", "r²SCAN+U relaxation (30 atoms, 48 k-points, spin-polarised, 6 steps): 6 s on one H100 GPU.", "r²SCAN+U relaxation, 4 runs (spin-polarised): from 1.9 min (60 atoms, 12 k-points, 7 steps) to 3.5 min (60 atoms, 12 k-points, 8 steps) on 4 vCPUs, summing to 12 min.", "r²SCAN+U single point with band energies (60 atoms, 72 k-points, bands at 57 k-points, spin-polarised): 2.5 min on 16 vCPUs (AMD EPYC).", "r²SCAN+U single point with band energies (60 atoms, 72 k-points, bands at 22 k-points, spin-polarised): 6 s on one H100 GPU.", "Together these used 12 vCPU-hours and 73 s of an H100."]}}